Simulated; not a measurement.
{"formula": "Ti5S4", "space_group": "I4/m", "property": "electron–phonon coupling and superconductivity", "method": {"name": "Harmonic phonons and their coupling to the electrons by linear response in r²SCAN, without spin–orbit coupling, and then the isotropic Eliashberg equations, with an assumed μ* of 0.13, the conventional value (arXiv:cond-mat/9604124), which we take at the phonons' root mean square energy", "program": "dft", "known_error": "In our tests on 39 superconductors it gave 0.3 to 5.5 times the measured transition temperature, and typically 1.3 times, on 20 its λ was typically 1.5 times the value inferred from experiment, and a few metals that hardly superconduct, or don't, got transitions of up to 12 K."}, "notes": ["The mesh of phonons stands for a supercell 17 Å wide. The electrons' smearing of 0.4 eV, with which the phonons were calculated, can hide a weak charge-density wave. For the sums over the Fermi surface, the phonons and their coupling were interpolated onto a much denser mesh.", "Our own script gets the gap at 0 K, which is Δ and not 2Δ, from the isotropic transition by Mitrović's fit, the coherence length from that gap, and the penetration depth from λ and the plasma energy, as means over directions for a crystal without defects."], "caution": "Some of these results are doubtful; see the notes after them.", "structure": {"cell": {"a": 9.378, "c": 3.366}, "sites": [["Ti", "2a", 0, 0, 0], ["Ti", "8h", 0.301, 0.3739, 0], ["S", "8h", 0.063, 0.2624, 0]], "relaxed_in": "r²SCAN", "starting_structure": "a calculated one from the Open Quantum Materials Database"}, "values": {"electron_phonon_coupling_lambda": 0.78, "lambda_by_the_element_that_moves": {"Ti": 0.48, "S": 0.29}, "three_lowest_branches_share_of_lambda_percent": 20, "most_strongly_coupled_share_of_the_zone_that_gives_half_of_lambda_percent": 41, "superconducting_temperature_K": 9.2, "superconducting_temperature_at_other_mu_star_K": {"0.10": 12, "0.16": 6.8}, "superconducting_temperature_anisotropic_K": 10, "superconducting_temperature_by_mcmillans_formula_K": 9.7, "superconducting_temperature_by_allen_and_dynes_formula_K": 10, "superconducting_gap_meV": 1.4, "gap_spread_percent": 41, "london_penetration_depth_nm": 110, "coherence_length_nm": 15, "sommerfeld_coefficient_with_phonon_enhancement_mJ_per_K2_per_mol_of_formula_units": 37, "states_of_both_spins_at_fermi_level_per_eV_per_atom": 0.98, "plasma_energy_eV": 2.4, "root_mean_square_fermi_speed_1e6_m_per_s": 0.19, "coupling_weighted_logarithmic_mean_phonon_energy_meV": 24, "coupling_weighted_root_mean_square_phonon_energy_meV": 28, "lambda_times_mean_square_phonon_energy_meV2": 600, "phonon_energy_below_which_half_of_lambda_lies_meV": 24, "highest_phonon_energy_meV": 48}, "ground_state": {"method": "r²SCAN", "program": "dft", "energy_above_hull_meV_per_atom": 84, "magnetic_order": "none"}, "notes_on_the_results": {"notes": ["The density of states is averaged over much less than 0.1 eV, and a mean over that range differs from it.", "The anisotropic transition temperature is from equations that let the gap vary over the Fermi surface, and follow the density of states away from the Fermi level. At a quarter of that temperature, the middle 90% of the states at the Fermi level have gaps of 1.32 to 1.97 meV, a spread of 41% of their mean.", "With an eighth of the points on the mesh for the Fermi surface, λ comes out within 1%, and the transition within 0.1 K. The density of states on the mesh for the Fermi surface is 4% above the converged one, so λ is probably about as much too high. The figure that is given for the states at the Fermi level is the converged one, and not the mesh's. The phonons' own mesh wasn't refined.", "The Fermi level lies on a narrow peak, where the density of states is 31% above its mean over about 0.2 eV either way. The smeared phonons don't feel that peak, and scattering would wash it out, so λ may be too high. Spin fluctuations are left out, and if they are strong here they would lower the transition, or remove it."]}, "run_times": {"this_property": ["r²SCAN single point, 2 runs (9 atoms): 9 s (81 k-points) and 11 s (648 k-points) on 4 vCPUs (Intel Xeon).", "r²SCAN relaxation (9 atoms, 324 k-points, 2 steps): 8 s on 4 vCPUs (AMD EPYC 9R45).", "r²SCAN DFPT electron–phonon coupling with its ground state, Boltzmann resistivity and Eliashberg equations (9 atoms, 192 k-points, 24-point q-mesh, 3,000-point fine k- and q-mesh): 8.6 min on 60 vCPUs (Intel Xeon).", "Together these used 8.6 vCPU-hours."]}}